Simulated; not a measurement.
{"formula": "CaFeP2O7", "space_group": "P2_1/c", "property": "electric field gradients and quadrupole couplings", "method": {"name": "r²SCAN+U (U = 2.5 eV on Fe)", "program": "dft", "known_error": "In our tests on 74 crystals, none a known magnet or with a U, 83 quadrupole couplings lay typically 10% from the measured ones, but small ones can be far off, and in four salts with nearly degenerate d orbitals Fe's Mössbauer splittings were mostly 1.6 to 3 times too large."}, "notes": ["The gradients are for atoms at rest. Vzz is the tensor's principal value of largest size. A coupling is the size of eQVzz/h, for the isotope's tabulated quadrupole moment Q (Stone, IAEA, INDC(NDS)-0833, 2021). A site's number counts its element's sites in the structure's order.", "The gradients are those of the magnetic state, whose order, uneven filling of the orbitals or slight distortion can give a site a gradient or an asymmetry that the structure's symmetry forbids. Where it makes a site's atoms differ, the largest is given. An NQR line leaves out the hyperfine field of that order, which would split it.", "The remaining notes are on the crystal's structure and ground state.", "In our tests on oxides, the gap in r²SCAN with a U missed measured ones by 0.5 eV on average, and was about as often too wide as too narrow.", "r²SCAN+U can choose the wrong magnetic order, or give one to a crystal that really has none."], "caution": "Some of these results are doubtful; see the notes after them.", "structure": {"cell": {"a": 5.217, "b": 8.158, "c": 13.649, "beta": 112.87}, "sites": [["Ca", "4e", 0.0594, 0.1862, 0.2734], ["Fe", "4e", 0.4203, 0.1413, 0.603], ["P", "4e", 0.2177, 0.7103, 0.0229], ["P", "4e", 0.415, 0.5242, 0.6694], ["O", "4e", 0.052, 0.1739, 0.4628], ["O", "4e", 0.2029, 0.6945, 0.9099], ["O", "4e", 0.2795, 0.6174, 0.7334], ["O", "4e", 0.2709, 0.0399, 0.7856], ["O", "4e", 0.2975, 0.6008, 0.5519], ["O", "4e", 0.3122, 0.1516, 0.1564], ["O", "4e", 0.4601, 0.6093, 0.1007]], "relaxed_in": "r²SCAN+U (U = 2.5 eV on Fe)", "starting_structure": "a guess, made by putting other elements into a known structure and scaling its cell"}, "values": {"sites": {"Ca": {"Vzz_1e21_V_per_m2": 0.92, "asymmetry": 0.83, "isotope": "43Ca", "quadrupole_coupling_size_MHz": 0.911, "highest_NQR_line_MHz": 0.181}, "Fe": {"Vzz_1e21_V_per_m2": 14.8, "asymmetry": 0.38}, "P1": {"Vzz_1e21_V_per_m2": 4.94, "asymmetry": 0.43}, "P2": {"Vzz_1e21_V_per_m2": 4.93, "asymmetry": 0.27}, "O1": {"Vzz_1e21_V_per_m2": 8.62, "asymmetry": 0.49, "Vzz_axis": "towards a neighbouring P", "isotope": "17O", "quadrupole_coupling_size_MHz": 5.34, "highest_NQR_line_MHz": 1.54}, "O2": {"Vzz_1e21_V_per_m2": 8.29, "asymmetry": 0.29, "Vzz_axis": "towards a neighbouring P", "isotope": "17O", "quadrupole_coupling_size_MHz": 5.13, "highest_NQR_line_MHz": 1.51}, "O3": {"Vzz_1e21_V_per_m2": 7.88, "asymmetry": 0.28, "Vzz_axis": "towards a neighbouring P", "isotope": "17O", "quadrupole_coupling_size_MHz": 4.88, "highest_NQR_line_MHz": 1.44}, "O4": {"Vzz_1e21_V_per_m2": 7.8, "asymmetry": 0.22, "Vzz_axis": "towards a neighbouring P", "isotope": "17O", "quadrupole_coupling_size_MHz": 4.83, "highest_NQR_line_MHz": 1.44}, "O5": {"Vzz_1e21_V_per_m2": 12.6, "asymmetry": 0.57, "Vzz_axis": "at 26° to its shortest bond (to P)", "isotope": "17O", "quadrupole_coupling_size_MHz": 7.78, "highest_NQR_line_MHz": 2.21}, "O6": {"Vzz_1e21_V_per_m2": 8.76, "asymmetry": 0.45, "Vzz_axis": "towards a neighbouring P", "isotope": "17O", "quadrupole_coupling_size_MHz": 5.42, "highest_NQR_line_MHz": 1.57}, "O7": {"Vzz_1e21_V_per_m2": 8.34, "asymmetry": 0.58, "Vzz_axis": "towards a neighbouring P", "isotope": "17O", "quadrupole_coupling_size_MHz": 5.16, "highest_NQR_line_MHz": 1.46}}}, "ground_state": {"method": "r²SCAN+U", "program": "dft", "energy_above_hull_meV_per_atom": 0, "magnetic_order": "antiferromagnetic"}, "notes_on_the_results": {"notes": ["By Löwdin's projections, O1's p orbital along the axis of Vzz holds 1.57 electrons, and the two across it 1.78 each on average; O5's p orbital along the axis of Vzz holds 1.48 electrons, and the two across it 1.80 each on average; O6's p orbital along the axis of Vzz holds 1.58 electrons, and the two across it 1.79 each on average. These counts move charge from anions to cations, so they compare only between sites with like neighbours, and to about 0.03 electron. In our tests such counts followed large changes of a gradient, but not always those of about 10%.", "Where the asymmetry is near 1, Vzz's sign and axis say little.", "The remaining notes are on the crystal's structure and ground state.", "The electrons with a U may settle in several states, and this is the lowest that a search found in this cell."]}, "run_times": {"this_property": ["r²SCAN+U single point with electric field gradients (88 atoms, 36 k-points, spin-polarised): 73 s on 16 vCPUs (AMD EPYC).", "r²SCAN+U single point (88 atoms, 36 k-points, spin-polarised): 1.7 min on 16 vCPUs (AMD EPYC).", "Together these used 47 vCPU-minutes."]}}